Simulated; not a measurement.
{"formula": "Sr5Tl3", "space_group": "I4/mcm", "property": "orbital make-up of the electronic states", "method": {"name": "r²SCAN, with Löwdin's projections of the states", "program": "our DFT code", "known_error": "In our tests on 61 crystals, our DFT code and VASP agreed within 0.05 eV on a centre and 1 point on a share nine times in ten, but another choice of orbitals often changes a share by 10 to 60% of itself, and typically moves a centre by 0.1 eV, or by 0.3 for an early metal's d and 0.7 for a metal's p."}, "notes": ["Our DFT code projects the states on free atoms' orbitals, made orthogonal by Löwdin's method, and our own script averages over energy, so counts and shares are approximate.", "A shell's centre is the mean energy of the middle 80% of its filled states, over all its element's atoms, and its marks are the means around their 10% and 90% points. Its count includes its share of the bonds, so a formally empty shell has one too.", "Energies are from the Fermi level, and states are counted down to −17 eV. A shell may have gaps between its marks, so its centre is a mean and needn't be a level. Weight in a distant band can pull a mark far out, and the centre too.", "Densities of states are of both spins, and are converged to about 5%, except beside narrow peaks and in dips. Those at the Fermi level are averaged over about 0.1 eV, so beside a steep edge they take in its tail.", "The rest of the states lies in shells that aren't named, such as most elements' outer s, or in no orbital, as between the atoms. Most metals' empty p shells aren't projected on, so their neighbours' counts and shares take in part of that weight.", "The empty d shell of Sr is projected on for the shares, and not for the counts.", "The d shell of Sr is wide enough to take in part of the neighbours' states, so its weight at the Fermi level can be too high.", "These states are calculated without spin–orbit coupling, which would split Tl 6p.", "The remaining notes are on the crystal's structure and ground state.", "r²SCAN can give a metal moments that are too large, or that the real one lacks, and can choose the wrong order."], "caution": "The crystal's structure or ground state is in some doubt; see the notes after the results.", "structure": {"cell": {"a": 8.864, "c": 16.023}, "sites": [["Sr", "4c", 0, 0, 0], ["Sr", "16l", 0.1726, 0.6726, 0.1441], ["Tl", "4a", 0, 0, 0.25], ["Tl", "8h", 0.3782, 0.8782, 0]], "relaxed_in": "r²SCAN", "starting_structure": "a calculated one from the Materials Project"}, "values": {"filled_shells": {"Tl 6s": {"electrons_per_atom": 1.7, "centre_eV": -6.33, "lower_mark_eV": -7.5, "upper_mark_eV": -4.3}, "Tl 6p": {"electrons_per_atom": 3.2, "centre_eV": -0.96, "lower_mark_eV": -2.5, "upper_mark_eV": -0.2}}, "states_at_the_fermi_level_per_eV_per_atom": 0.61, "mean_states_per_eV_per_atom_in_ranges_from_the_fermi_level": {"−1.5 to 0 eV": 0.75, "−0.3 to 0 eV": 1.07, "0 to 0.3 eV": 0.65, "0 to 1.5 eV": 0.62}, "shares_at_the_fermi_level_percent": {"Tl 6p": 50, "Sr 4d": 42, "Tl 6s": 1, "the rest": 7}, "states_at_the_fermi_level_per_eV_per_atom_of_its_element": {"Sr 4d": 0.42, "Tl 6s": 0.009, "Tl 6p": 0.82}}, "ground_state": {"method": "r²SCAN", "program": "our DFT code", "energy_above_hull_meV_per_atom": 17, "magnetic_order": "antiferromagnetic"}, "notes_on_the_results": {"notes": ["Within 1.5 eV of the Fermi level the density of states, per eV and atom and averaged over about 0.1 eV, is highest (1.32) at −0.30 eV. It stays above half of that from −0.72 to −0.03 eV. Within 1.5 eV of the Fermi level it is lowest (0.28) at +1.00 eV.", "The remaining notes are on the crystal's structure and ground state.", "In its magnetic order, a distortion strains the crystal by up to 0.5% and shifts atoms by up to 0.02 Å, which is averaged out in the structure that is given.", "Spin–orbit coupling takes the ground state's density of states at the Fermi level from 0.61 to 0.85 per eV per atom. So large a change may come from a sharp peak, and is then unreliable.", "Spin–orbit coupling takes the ground state's largest spin moment from 0.19 to 0.10 μB."]}, "run_times": {"this_property": ["Our DFT code, r²SCAN single point with density of states, with its SCF unconverged, 2 runs (32 atoms, 60 k-points, 315-point k-mesh for the density of states, spin-polarised): 35 to 40 min each on 16 vCPUs (AMD EPYC).", "Our DFT code, r²SCAN single point with density of states, 2 runs (32 atoms, 60 k-points, 315-point k-mesh for the density of states, spin-polarised): 41 to 73 min each on 32 vCPUs (Intel Xeon).", "Together these used 81 vCPU-hours.", "Of these, the runs added for the analysis of the shells (methods run: r²SCAN) used 48 vCPU-hours.", "Of these, the runs added for the analysis of the Fermi level (methods run: r²SCAN) used 32 vCPU-hours.", "A calculation may also rest on runs that weren't added for it."]}}